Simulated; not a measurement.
{"formula": "TaMo3Ga2C2", "space_group": "P3m1", "property": "plasma frequency and Fermi velocity", "method": {"name": "r²SCAN", "program": "The DFT code and BoltzTraP2 26.3.1", "known_error": "In our tests on 28 metals, its plasma frequencies missed the measured ones by 13% in the median and were mostly too high, most of all in the magnets Fe and FeSn, at 1.7 and 2.6 times the measured."}, "notes": ["BoltzTraP2 interpolated the bands from 552 irreducible k-points. The sums over the Fermi surface are at 300 K, without spin–orbit coupling. The plasma frequency is Drude's, unscreened. All electrons are taken to have one mean free path λ, which isn't calculated. Correlations that make electrons heavier are left out."], "values": {"plasma_frequency_eV": 4.64, "rms_fermi_velocity_1e5_m_per_s": 4.53, "resistivity_times_mean_free_path_1e-16_ohm_m2": 11.3, "lowest_plasma_frequency_eV": 2.47, "highest_plasma_frequency_eV": 5.41, "resistivity_times_mean_free_path_along_best_axis_1e-16_ohm_m2": 8.67, "resistivity_times_mean_free_path_along_worst_axis_1e-16_ohm_m2": 28.4}, "structure": {"cell": {"a": 3.091, "c": 13.057}, "sites": [["Ta", "1a", 0, 0, 0], ["Mo", "1a", 0, 0, 0.3235], ["Mo", "1b", "1/3", "2/3", 0.4986], ["Mo", "1b", "1/3", "2/3", 0.8191], ["Ga", "1a", 0, 0, 0.6582], ["Ga", "1b", "1/3", "2/3", 0.1662], ["C", "1c", "2/3", "1/3", 0.4111], ["C", "1c", "2/3", "1/3", 0.9058]], "relaxed_in": "r²SCAN", "starting_structure": "a calculated one, made by putting other elements into a structure from the Materials Project or the Crystallography Open Database and relaxing it with the learned potential PET-OMat"}, "ground_state": {"method": "r²SCAN", "program": "dft", "energy_above_hull_meV_per_atom": 69, "magnetic_order": "none"}, "notes_on_the_results": {"notes": ["The plasma frequency is 5.41 eV in the ab plane and 2.47 along c, with a root mean square of 4.64. On their own k-mesh, these sums have 0.54 states per eV and atom at the Fermi level.", "The resistivity times λ is 8.67 × 10⁻¹⁶ Ω m² in the ab plane and 28.4 along c, with a harmonic mean of 11.3."]}, "run_times": {"this_property": ["r²SCAN single point with band energies, 2 runs (8 atoms, 441 k-points): 17 s (bands at 100 k-points) and 23 s (bands at 181 k-points) on 4 vCPUs (AMD EPYC).", "r²SCAN single point with band energies, 3 runs (8 atoms, 441 k-points): from 13 s to 15 s (both of those: bands at 320 k-points) on 16 vCPUs (AMD EPYC), summing to 42 s.", "BoltzTraP2, band interpolation and Boltzmann transport, 3 runs (8 atoms, 6 bands): from 5 s (100 irreducible k-points) to 7 s (552 irreducible k-points) on 4 vCPUs (AMD EPYC), summing to 17 s.", "Together these used 15 vCPU-minutes."]}}